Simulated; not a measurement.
{"formula": "CsRbCo2Cl8", "space_group": "P-1", "property": "effective masses", "method": {"name": "r²SCAN+U+rVV10 without spin–orbit coupling or phonons, as the bare bands' conductivity masses, averaged over each edge's carriers at 300 K", "program": "The DFT code and BoltzTraP2 26.3.1"}, "notes": ["A carrier's mass is the harmonic mean over directions.", "The distance to the next band is the least at one k-point, among the states within 0.1 eV of the edge.", "The moments are held in their order, which a real crystal may have lost at 300 K. Another order, even of nearly the same energy, can halve or double a heavy mass.", "Values are capped at 50 mₑ. A heavier mass is only rough, and the interpolation's noise can make it far too light.", "These masses can depend strongly on the U, and with the same U two codes differed by a quarter in one of our tests. Real carriers in such a crystal may hop as small polarons, which are left out.", "The remaining notes are on the crystal's structure and ground state.", "In our tests on five chlorides and bromides, the gap in r²SCAN with a U was up to 1.5 eV too narrow.", "r²SCAN+U+rVV10 can choose the wrong magnetic order, or give one to a crystal that really has none.", "With a U, an order of the d orbitals can distort a crystal far more than it really does."], "caution": "Some of these results are doubtful; see the notes after them.", "structure": {"cell": {"a": 6.659, "b": 6.789, "c": 9.987, "alpha": 71.22, "beta": 70.89, "gamma": 61.11}, "sites": [["Cs", "1a", 0, 0, 0], ["Rb", "1h", 0.5, 0.5, 0.5], ["Co", "2i", 0.2651, 0.2552, 0.2257], ["Cl", "2i", 0.0163, 0.439, 0.6962], ["Cl", "2i", 0.1656, 0.9694, 0.3101], ["Cl", "2i", 0.3326, 0.34, 0.9908], ["Cl", "2i", 0.427, 0.8544, 0.6892]], "relaxed_in": "r²SCAN+U+rVV10 (U = 2.3 eV on Co)", "starting_structure": "a calculated one from the Alexandria database"}, "values": {"electron_mass_mₑ": 47, "electron_masses_by_direction_mₑ": {"at 4° from [10−1]": 24, "at 4° from b": "over 50", "at 26° from [1−11]": "over 50"}, "electron_density_of_states_mass_mₑ": 14, "effective_density_of_conduction_states_at_300_K_per_cm3": 1.3e+21, "distance_to_the_next_conduction_band_of_its_spin_eV": 0.0, "hole_mass_mₑ": 8.0, "hole_masses_by_direction_mₑ": {"at 13° from [11−1]": 3.6, "at 21° from b": 12, "at 27° from [1−11]": "over 50"}, "hole_density_of_states_mass_mₑ": 8.8, "effective_density_of_valence_states_at_300_K_per_cm3": 6.6e+20, "distance_to_the_next_valence_band_of_its_spin_eV": 0.0}, "ground_state": {"method": "r²SCAN+U+rVV10", "program": "dft", "energy_above_hull_meV_per_atom": 82, "magnetic_order": "antiferromagnetic"}, "notes_on_the_results": {"notes": ["Electrons: 23.7 mₑ at 4° from [10−1], 52 at 4° from b and 460 at 26° from [1−11], with a harmonic mean of 47.2. Their density-of-states mass, with all bands and valleys, is 13.5 mₑ. At the edge's own wavevector, the next band of its spin lies 0.06 eV higher. Among the states within 0.1 eV of the edge, that vertical distance falls to zero.", "Holes: 3.58 mₑ at 13° from [11−1], 11.6 at 21° from b and 89 at 27° from [1−11], with a harmonic mean of 7.96. Their density-of-states mass, with all bands and valleys, is 8.84 mₑ. At the edge's own wavevector, the next band of its spin lies 0.19 eV lower. Among the states within 0.1 eV of the edge, that vertical distance falls to zero.", "The gap of these bands, 1.52 eV, is well under HSE06's, 2.58, but HSE06 can overstate the gaps of such compounds, so either may be the nearer.", "The magnetic cell is twice as large as the crystal's primitive cell. That folds the bands, so the next band can be the same one, brought from another wavevector.", "The remaining notes are on the crystal's structure and ground state.", "The crystal's relaxation began in space group R-3 with 12 atoms in the primitive cell, and didn't keep that symmetry."], "on_the_method": {"known_error": "We have no test on magnets or on bands as narrow as its electrons' and holes', whose masses depend strongly on the functional and the U, and whose real carriers often hop as small polarons."}}, "run_times": {"this_property": ["r²SCAN+U+rVV10 single point with band energies, 6 runs (24 atoms, 54 k-points, spin-polarised): from 36 s (bands at 1 k-point) to 3.4 min (bands at 320 k-points) on 16 vCPUs (Intel Xeon), summing to 13 min.", "BoltzTraP2, band interpolation and Boltzmann transport (24 atoms, 30 bands, 491 irreducible k-points): 11 s on 4 vCPUs (AMD EPYC).", "Together these used 3.5 vCPU-hours."]}}